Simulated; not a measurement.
{"formula": "Ga2O3", "space_group": "C2/m", "property": "point defect", "of": {"defect": "Cd on Ga's site", "site": ["Ga", "4i", 0.3413, 0, 0.1855]}, "method": {"name": "DD-RSH-CAM supercell at one k-point, with the atoms relaxed from where r²SCAN left them after a search in PBEsol, and corrected for its size, with r²SCAN's changes of energy in a larger supercell of 160 atoms", "program": "VASP 6.6.1, with our DFT code for the band gap and the permittivities, and pydefect 0.10.1 for the correction", "known_error": "Four deep acceptors' levels were 0.4 to 1.2 eV deeper than measured; those tests had no larger supercell and no relaxation in the hybrid. This method failed a later check on impurities of many sorts, though it would have passed without the cases in Ge. It missed 6 of 24 measured levels, and we allowed at most a fifth. With each missed one put at a band edge, it was off by 19% of the gap on average, and a guess of mid-gap by 28%. That leaves out 82 more, which it hadn't settled or hadn't been run for. Of the 17 in hosts other than Ge it missed 3, and was off by 14%, against that guess's 25%."}, "notes": ["Each charge's spin was chosen at a k-point that splits degenerate levels, and in PBEsol unless another came close there, so a higher one may be the true one. Only the nearest neighbours are listed, so longer bonds may be left out. An element's sites are numbered in the order in which the structure lists them.", "In our tests on nine oxides of Zn, Cd or main-group metals, DD-RSH-CAM's gap was always wider than the measured one, by 0.7 eV on average. So this gap may be too wide, and levels may lie nearer one edge or both than is given.", "The remaining notes are on the crystal's structure and ground state.", "The gap in r²SCAN is typically 20 to 30% too narrow, by our tests."], "caution": "Some of these results are doubtful; see the notes after them.", "structure": {"cell": {"a": 12.255, "b": 3.039, "c": 5.808, "beta": 103.81}, "sites": [["Ga", "4i", 0.0905, 0, 0.2948], ["Ga", "4i", 0.3413, 0, 0.1855], ["O", "4i", 0.1642, 0, 0.6092], ["O", "4i", 0.1733, 0, 0.0635], ["O", "4i", 0.4963, 0, 0.7562]], "relaxed_in": "r²SCAN", "starting_structure": "a measured one from the Crystallography Open Database"}, "values": {"host_band_gap_eV": 5.73, "stable_charges": null, "transition_levels": [{"charges": "+1/0", "above_valence_band_eV": null, "below_conduction_band_eV": null}, {"charges": "0/-1", "above_valence_band_eV": 2.17, "below_conduction_band_eV": 3.56}], "capture_of_a_carrier": {"charge_before": 0, "captures": "electron", "zero_phonon_line_eV": 3.56, "relaxation_energy_eV": 1.37, "mean_phonon_energy_meV": 52, "huang_rhys_factor": 26.6, "classical_barrier_to_nonradiative_capture_eV": 0.88, "emission_peak_if_radiative_eV": 2.19, "emission_width_at_300_K_eV": 0.72}}, "ground_state": {"method": "r²SCAN", "program": "our DFT code", "energy_above_hull_meV_per_atom": 0, "magnetic_order": "none"}, "notes_on_the_results": {"notes": ["Charges from +1 to −1 were calculated, in a supercell of 80 atoms whose images lie 9.5 Å apart. There, at one mean-value k-point, away from Γ, VASP relaxed 40 defect structures with PBEsol, and then, with r²SCAN, the best at each charge that the defect held. A relaxation stops, often at its first step in the second functional, once it is predicted to gain under 4 meV more in the first or 8 meV in the second, and that gain is counted. One that runs out of steps may have up to 50 meV left. The size correction (after Kumagai and Oba) uses a static permittivity of 10.0 to 12.4 by axis. Each of two sites of Ga had its own search through the charges. The numbers here are for the site Ga2, on which the defect costs least in r²SCAN, to within 0.05 eV, at a charge of 0.", "VASP then relaxed the perfect cell and four of the defect's structures in DD-RSH-CAM, on the same lattice. The perfect cell's atoms moved by up to 0.05 Å, which gained 0.13 eV, and the defect's structures were given the same moves beforehand. The valence-band top is the perfect cell's highest level, moved by r²SCAN's step from its k-point to the true top. The gap of 5.73 eV is DD-RSH-CAM's by our DFT code on r²SCAN's structure, plus the 0.06 eV by which relaxing widened it at the cell's k-point. DD-RSH-CAM's share of exact exchange falls from 100% at short range to 26% at long range, which is the inverse of the crystal's electronic permittivity, and is half way between at 0.3 Å.", "The study in r²SCAN has these doubts. At a charge of +1, but for the move of the valence-band top to HSE06's, holes are bound hardly more deeply than in the perfect crystal, if at all, and may lie on the host. So that charge isn't counted. Whether a charge more positive than 0 is stable isn't known, since that turns on an energy that this method can't give. The hybrid started only from its structures, so a level beside a charge of +1 isn't settled here either.", "With r²SCAN, VASP also relaxed the states that are stable or nearly so in a larger supercell, of 160 atoms whose images lie 12.2 Å apart, and corrected them likewise. That changed their energies by −0.03 eV at +1, −0.03 eV at 0 and −0.04 eV at −1. DD-RSH-CAM wasn't run in that cell, and its energies at those charges are given the same changes.", "As the Fermi level rises through the gap, the defect's charge seems to go from +1 to 0, then −1. (+1/0) isn't settled, and came out 1.86 eV above the valence-band top and 3.87 eV below the conduction-band bottom. (0/−1) lies 2.17 eV above the valence-band top and 3.56 eV below the conduction-band bottom.", "Counting from the valence-band top, the study from r²SCAN's energies, in HSE06's gap of 4.2 eV, has (+1/−1) unsettled at 1.12 eV. Not all of that study's levels are settled.", "At a charge of −1, it has 6 O at 2.13 to 2.32 Å, where Ga had 6 O at 1.94 to 2.08 Å. At a charge of 0, with one unpaired electron and 86% of the atoms' spin on one O, it has 6 O at 2.12 to 2.32 Å, where Ga had 6 O at 1.94 to 2.08 Å. At a charge of +1, with two unpaired electrons and 87% of the atoms' spin on two O, it has 6 O at 2.09 to 2.31 Å, where Ga had 6 O at 1.94 to 2.08 Å.", "The defect's own relaxation in DD-RSH-CAM gained 0.88 eV at +1, 0.42 eV at 0 and 0.02 eV at −1. At a charge of 0 the hybrid started from a structure that may spread the hole too far in so polar a crystal, so its level may be deeper.", "At a charge of 0 the defect can capture an electron from the conduction-band bottom, which frees 3.56 eV. The atoms then move, by 2.8 amu^½ Å in mass-weighted distance, and give 1.37 eV to phonons, so the emission peaks at 2.19 eV. Of that relaxation, 0.37 eV is the correction for the cell's size, mostly for the ions' polarisation beyond it. The motion and its forces are only those within the cell. By the forces that set off that motion, the phonons' mean energy is 52 meV, and so the Huang–Rhys factor is 27. That makes the band 0.63 eV wide at half its height in the cold, and 0.72 eV at 300 K. The two states' parabolas cross 0.88 eV up, which is the classical barrier to capture without light. Any error in DD-RSH-CAM's gap passes into these energies. Stiff modes rule the phonons' mean energy, so the Huang–Rhys factor is a lower bound. This hybrid's light wasn't checked against measurement.", "At a charge of +1 at least one starting structure didn't settle, or rearranged the whole cell, and is left out.", "The levels on the other site are only for information, and are from r²SCAN's energies in the first supercell, counted from HSE06's valence-band top. On Ga1 it costs 0.37 eV more in mid-gap, and has (0/−1) at 1.54 eV.", "These further numbers aren't settled. Another state at a charge of 0 isn't counted, since a carrier is held only weakly or loosely, and a distortion that wasn't calculated might trap it. If it is counted, then by DD-RSH-CAM's own states, at +1, 0 and −1, the uncounted state at a charge of 0 misses being stable by 0.01 eV.", "This defect has no settled list of stable charges in r²SCAN or DD-RSH-CAM, so the functionals aren't compared on those, or on whether it has donor or acceptor levels. No level has a value in two of them. These results aren't independent: each hybrid starts from r²SCAN's structures and spins and tries no other charge, and r²SCAN takes HSE06's band edges.", "Across a series of dopants on Ga's site in this crystal, r²SCAN and HSE06 agree on the trend of the levels that both give as values. Among 8 dopants, 25 pairs of those levels have the same charges and lie at least 5% of the gap apart in some functional, and both put 25 of these pairs in the same order. That leaves out any level that one of them doesn't settle, on which they may agree less. On whether a dopant can turn positive, negative, both or neither anywhere in the gap, they agree for 9 of the 10 whose stable charges both give. DD-RSH-CAM has too few of those levels to be compared."]}, "run_times": {"this_property": ["Our DFT code, r²SCAN DFPT permittivity and Born charges with their ground state (10 atoms, 96 k-points, further k-points of its own for the field's response): 20 s on 4 vCPUs (AMD EPYC 9R45).", "Our DFT code, RPA@r²SCAN dielectric matrix at one q-point with its ground state (10 atoms, 6 k-points, 943 empty bands, 150 eV screening cutoff): 6 s on 16 vCPUs (AMD EPYC).", "Our DFT code, DD-RSH-CAM single point (10 atoms, 72 k-points): 25 s on 16 vCPUs (AMD EPYC).", "Our DFT code, DD-RSH-CAM's screened stand-in single point with band energies (10 atoms, 72 k-points, bands at 5 k-points): 52 s on 16 vCPUs (AMD EPYC).", "Our DFT code, r²SCAN single point (10 atoms, 96 k-points): 14 s on 4 vCPUs (Intel Xeon).", "Our DFT code, HSE06 single point with band energies (10 atoms, 72 k-points, bands at 5 k-points): 32 s on 16 vCPUs (Intel Xeon).", "Our DFT code, r²SCAN single point with band energies (10 atoms, 200 k-points, bands at 4 k-points): 5 s on 4 vCPUs (Intel Xeon).", "Our DFT code, r²SCAN DFPT Γ-point phonons, permittivity and Born charges with their ground state (10 atoms, 96 k-points, further k-points of its own for the field's response): 20 s on 16 vCPUs (Intel Xeon).", "pydefect, finite-size charge corrections, 61 runs: 2 to 3 s each on 4 vCPUs (AMD EPYC), summing to 2.2 min.", "Its runs, timed or not, include those on the perfect crystal, and the semilocal search for the defect's structures."]}}